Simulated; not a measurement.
{"material": "amorphous SiO₂/largely crystalline HfO₂ with an oxide layer of 75% Al and 25% Sr", "family": "dipole layers between amorphous silica and largely crystalline hafnia", "design": {"dopant": "Al", "codopant": "Sr", "share": 25}, "added_cations_1e14_per_cm2": {"Al": 5.44, "Sr": 1.81}, "method": "Learned potentials made this structure. NEP89 quenched the two films, and PET-MAD relaxed them, and then, with every mass set to 25 u, melted the middle of the stack at 5000 K, held it at 3200 K for 4.5 ps, cooled it to 1400 K in 9 ps and then to 100 K, and relaxed it. r²SCAN at 500 eV (PAW, Γ point, dipole correction) then relaxed it for up to 12 steps, towards 0.12 eV/Å. Atoms tagged 0 stayed where the potentials put them, and those tagged 2 moved as one body. The undoped stacks' and crystalline oxides' values were calculated beforehand in the DFT code, with the same PAW files. A threshold shift is the vacuum step of a blank, which is the same stack with a layer of HfO₂, less this stack's.", "check_against_measurements": "This method missed its check: for six elements, differences between mean shifts were 0.32 V off, where 0.25 was allowed and predicting no change gives 0.44. That supports a large change's direction, and not its size. The other quantities are unchecked. Measured with Al alone, in other stacks: +40 mV for each 10¹⁴/cm² (Suarez-Segovia et al., IEEE Electron Device Letters), and +0.12 V for 0.56 nm of its oxide (Zheng et al., IEEE Transactions on Electron Devices, 2022). Measured with Sr alone, in other stacks: the most negative of five caps of unknown dose (Kirsch et al., Applied Physics Letters, 2008), whose shifts were 0.25 to 0.6 V in size (Sivasubramani et al., VLSI Symposium 2007).", "limits": "There is no silicon channel, gate metal or fixed charge, and the layer was put at the interface by hand. The potentials have no explicit long-range electrostatics. PET-MAD's energies favour large dipoles more than r²SCAN's do, so it probably exaggerates differences between layers. The slab's free faces can set its gap. The melt's height is fixed by an assumed volume for each oxide, which the added thickness mostly repeats.", "note": "This is one small glass. Its step scatters from glass to glass by 0.6 to 1.2 V, depending on the layer, so only the mean of many is a prediction. A state's shares are as the DFT code divides it among the atoms, and another division would give other shares.", "zero_of_the_shifts": "The blank only adds HfO₂ to HfO₂, which should shift nothing, yet its vacuum step lies 0.26 ± 0.05 V from that of the stack with no layer, for an unknown cause. So the zero of these shifts is unsure by about that much, and those from the blank were mostly more negative than the measured ones. This layer's mean shift is negative from the blank and positive from the stack with no layer, so the calculation doesn't show which way it moves a threshold.", "threshold_shift_of_all_cells_V": {"mean": -0.218, "standard_error": 0.081, "cells": 128, "mean_from_the_stack_with_no_layer": 0.046}, "r2SCAN": {"vacuum_step_hafnia_less_silica_eV": -1.815, "slab_gap_eV": 3.276, "highest_filled_state_shares": {"Si": 0.03, "O": 0.95, "Hf": 0.0, "Al": 0.0, "Sr": 0.02}, "lowest_empty_state_shares": {"Si": 0.0, "O": 0.39, "Hf": 0.61, "Al": 0.0, "Sr": 0.0}, "threshold_shift_V": 0.397, "largest_force_left_eV_per_angstrom": 0.985, "dopants": {"Al": {"effective_coordination_number": 4.16, "oxygen_bond_angstrom": 1.792, "share_of_its_oxygens_on_Si": 0.48, "share_of_its_oxygens_on_Hf": 0.57}, "Sr": {"effective_coordination_number": 4.67, "oxygen_bond_angstrom": 2.483, "share_of_its_oxygens_on_Si": 0.82, "share_of_its_oxygens_on_Hf": 0.64}}, "Si_O_Si_bridges": 38, "oxygens_on_one_Si": 20, "O_O_bonds": 0}, "structure_from_the_learned_potentials": {"cell_angstrom": [10.5, 10.5, 29.0], "elements": "Si O O Si Si Si Si O O Si Si O Si O O O O O O Si O O Si O O O O Si O Si O Si O O O O O O Si O O O Si O Si O Si Si O Si O Si Si O O Si O O O O O O O Si O Si O O O O O O O O O Hf Hf Hf O O O Hf O Hf O Hf O Hf Hf Hf O O O Hf O O Hf Hf O O Hf Hf O O O Hf O O Hf O O Hf O O O O O Hf Hf O O Hf O O Hf O O Hf Hf O O O O O O O O O O O Hf O O O Al O O Al O O Sr O Al Al O Al Al O O Sr O O O", "tags": "0001100000110101011101100110010111110111010011111000110111100100101010101212122222122221221121121121212111221112112121221122122221112112112111221111111111111111111", "positions_angstrom": [[0.76, 0.581, 6.107], [4.452, 4.374, 8.273], [8.65, 3.185, 6.996], [10.491, 1.79, 15.211], [9.133, 3.865, 10.702], [4.683, 7.5, 6.806], [5.706, 1.906, 6.199], [0.191, 9.733, 6.813], [2.17, 0.05, 5.454], [8.631, 1.666, 6.407], [7.274, 6.344, 11.009], [3.909, 3.861, 10.843], [9.533, 9.768, 7.956], [8.748, 5.079, 14.142], [4.379, 6.017, 6.193], [8.131, 7.23, 12.026], [1.183, 1.844, 7.032], [0.72, 1.28, 11.306], [7.922, 4.839, 11.114], [8.06, 1.111, 11.967], [5.341, 3.475, 5.934], [4.854, 10.127, 10.015], [3.871, 2.965, 12.214], [3.704, 10.429, 7.709], [3.813, 7.754, 8.162], [5.115, 9.277, 12.582], [5.653, 6.527, 14.133], [9.352, 4.511, 7.6], [2.787, 3.875, 6.296], [2.874, 5.998, 16.052], [4.206, 8.718, 5.816], [7.635, 1.061, 15.119], [10.283, 9.967, 9.436], [4.624, 3.798, 13.331], [7.631, 1.385, 13.523], [6.738, 0.547, 11.27], [7.197, 1.58, 5.656], [5.731, 6.417, 11.402], [3.6, 3.427, 9.324], [2.313, 2.875, 12.604], [8.646, 0.603, 7.649], [0.027, 3.86, 11.555], [1.56, 3.396, 7.243], [2.054, 3.38, 8.788], [1.069, 9.544, 15.542], [1.634, 4.954, 16.194], [6.587, 7.11, 15.382], [0.778, 2.604, 12.272], [0.16, 6.837, 13.166], [7.62, 7.162, 7.955], [9.89, 1.242, 5.413], [4.726, 0.668, 8.739], [5.249, 0.076, 11.599], [0.098, 2.46, 13.755], [8.622, 8.436, 7.952], [0.05, 10.293, 11.058], [7.31, 6.851, 9.477], [3.899, 1.839, 9.474], [4.419, 1.377, 12.155], [9.582, 4.357, 9.196], [0.354, 4.46, 6.964], [5.917, 8.358, 16.146], [4.675, 0.869, 5.479], [4.265, 4.461, 6.648], [9.153, 10.419, 11.878], [3.661, 10.243, 6.084], [0.02, 8.33, 15.679], [8.454, 5.859, 7.371], [1.049, 9.153, 11.6], [5.608, 1.663, 7.816], [8.531, 2.371, 11.053], [6.298, 7.531, 7.068], [6.451, 3.742, 15.427], [6.534, 1.642, 23.584], [7.553, 8.538, 19.871], [5.096, 1.64, 22.058], [6.291, 8.768, 18.275], [10.351, 5.136, 22.054], [6.208, 10.389, 21.772], [8.978, 5.134, 23.522], [3.682, 6.896, 21.579], [10.346, 1.64, 22.056], [8.134, 10.13, 15.526], [5.093, 8.642, 22.064], [3.68, 10.394, 21.576], [7.681, 10.389, 23.156], [8.94, 3.38, 21.571], [8.904, 7.028, 19.366], [7.684, 6.888, 23.157], [7.684, 3.385, 23.154], [8.863, 2.16, 15.649], [9.416, 4.675, 17.409], [3.722, 8.646, 23.536], [8.286, 4.27, 15.764], [4.618, 3.294, 17.929], [8.934, 6.89, 21.572], [3.555, 10.332, 19.48], [8.884, 10.269, 19.504], [1.282, 8.641, 23.584], [9.481, 1.675, 19.88], [2.431, 6.89, 23.161], [5.986, 4.971, 18.076], [6.217, 3.388, 21.763], [4.83, 5.001, 19.876], [1.929, 9.569, 16.916], [3.396, 3.336, 19.517], [0.967, 3.388, 21.763], [6.539, 5.136, 23.584], [9.016, 3.646, 19.307], [10.07, 5.294, 19.952], [7.273, 3.124, 18.192], [2.433, 3.388, 23.158], [2.746, 6.738, 17.531], [0.01, 10.469, 18.233], [0.96, 6.89, 21.77], [4.854, 8.716, 19.925], [0.958, 10.391, 21.77], [3.612, 6.878, 19.373], [2.429, 10.391, 23.16], [8.974, 8.64, 23.527], [2.373, 1.482, 19.035], [1.76, 7.828, 13.194], [3.724, 1.641, 23.533], [3.689, 3.387, 21.575], [0.855, 5.256, 17.976], [6.209, 6.891, 21.773], [1.287, 5.138, 23.584], [10.345, 8.641, 22.056], [5.1, 5.138, 22.06], [2.777, 6.963, 14.782], [5.333, 6.904, 18.296], [7.578, 5.427, 19.244], [8.93, 10.391, 21.57], [2.375, 5.078, 19.419], [10.169, 8.691, 19.959], [6.534, 8.639, 23.587], [4.856, 1.592, 19.891], [4.743, 10.31, 17.836], [1.281, 1.644, 23.585], [0.502, 3.27, 18.716], [5.906, 1.649, 17.891], [7.014, 5.935, 16.447], [3.728, 5.139, 23.529], [8.974, 1.635, 23.529], [0.815, 1.617, 18.13], [0.95, 2.105, 16.435], [2.131, 9.492, 14.312], [0.909, 8.806, 18.346], [3.275, 7.381, 12.03], [6.204, 1.212, 15.905], [2.777, 8.559, 9.88], [8.272, 8.222, 17.596], [4.954, 7.422, 12.53], [5.22, 4.684, 14.646], [0.088, 0.22, 15.017], [8.986, 6.643, 13.405], [8.838, 8.633, 15.96], [7.222, 0.23, 18.47], [8.048, 7.564, 14.755], [4.264, 9.935, 15.373], [2.365, 8.675, 19.393], [4.312, 5.221, 16.059], [0.164, 7.154, 18.16]]}, "structure_after_r2SCAN": {"cell_angstrom": [10.5, 10.5, 29.0], "elements": "Si O O Si Si Si Si O O Si Si O Si O O O O O O Si O O Si O O O O Si O Si O Si O O O O O O Si O O O Si O Si O Si Si O Si O Si Si O O Si O O O O O O O Si O Si O O O O O O O O O Hf Hf Hf O O O Hf O Hf O Hf O Hf Hf Hf O O O Hf O O Hf Hf O O Hf Hf O O O Hf O O Hf O O Hf O O O O O Hf Hf O O Hf O O Hf O O Hf Hf O O O O O O O O O O O Hf O O O Al O O Al O O Sr O Al Al O Al Al O O Sr O O O", "tags": "0001100000110101011101100110010111110111010011111000110111100100101010101212122222122221221121121121212111221112112121221122122221112112112111221111111111111111111", "positions_angstrom": [[0.76, 0.581, 6.107], [4.452, 4.374, 8.273], [8.65, 3.185, 6.996], [10.229, 2.207, 15.192], [9.068, 3.949, 10.657], [4.683, 7.5, 6.806], [5.706, 1.906, 6.199], [0.191, 9.733, 6.813], [2.17, 0.05, 5.454], [8.631, 1.666, 6.407], [7.235, 6.401, 11.0], [3.888, 3.921, 10.85], [9.533, 9.768, 7.956], [8.606, 5.284, 14.076], [4.379, 6.017, 6.193], [8.229, 7.27, 11.886], [1.183, 1.844, 7.032], [0.67, 1.42, 11.286], [7.819, 4.858, 11.115], [7.967, 1.288, 11.745], [5.341, 3.475, 5.934], [4.76, 10.146, 10.031], [3.827, 3.108, 12.264], [3.704, 10.429, 7.709], [3.813, 7.754, 8.162], [5.096, 9.454, 12.59], [5.638, 6.786, 14.004], [9.352, 4.511, 7.6], [2.787, 3.875, 6.296], [2.916, 6.682, 15.884], [4.206, 8.718, 5.816], [7.451, 1.442, 14.752], [10.262, 10.067, 9.407], [4.538, 3.988, 13.403], [7.534, 1.87, 13.196], [6.622, 0.705, 11.113], [7.197, 1.58, 5.656], [5.696, 6.613, 11.381], [3.599, 3.445, 9.329], [2.261, 2.999, 12.627], [8.646, 0.603, 7.649], [-0.06, 3.965, 11.53], [1.56, 3.396, 7.243], [2.054, 3.38, 8.788], [1.004, 10.001, 15.31], [1.692, 5.636, 15.982], [6.593, 7.516, 15.139], [0.729, 2.742, 12.246], [0.25, 6.834, 13.106], [7.62, 7.162, 7.955], [9.89, 1.242, 5.413], [4.726, 0.668, 8.739], [5.17, 0.21, 11.56], [-0.013, 2.667, 13.685], [8.622, 8.436, 7.952], [-0.038, 10.468, 11.002], [7.294, 6.826, 9.455], [3.929, 1.866, 9.486], [4.39, 1.51, 12.225], [9.582, 4.357, 9.196], [0.354, 4.46, 6.964], [5.93, 8.815, 15.809], [4.675, 0.869, 5.479], [4.265, 4.461, 6.648], [9.037, 10.58, 11.78], [3.661, 10.243, 6.084], [0.008, 8.73, 15.24], [8.454, 5.859, 7.371], [0.91, 9.295, 11.527], [5.608, 1.663, 7.816], [8.507, 2.418, 10.734], [6.298, 7.531, 7.068], [6.208, 4.118, 15.675], [6.49, 2.421, 23.275], [7.526, 9.328, 19.495], [5.052, 2.42, 21.749], [6.262, 9.486, 17.875], [10.308, 5.915, 21.745], [6.164, 11.169, 21.462], [8.935, 5.914, 23.213], [3.638, 7.675, 21.27], [10.302, 2.419, 21.746], [7.956, 10.48, 14.956], [5.05, 9.421, 21.755], [3.636, 11.173, 21.267], [7.638, 11.168, 22.847], [8.897, 4.16, 21.262], [8.85, 7.787, 19.05], [7.64, 7.667, 22.847], [7.641, 4.164, 22.845], [8.569, 2.527, 15.467], [9.464, 5.131, 17.254], [3.679, 9.425, 23.227], [8.157, 4.654, 15.778], [4.414, 3.929, 17.712], [8.89, 7.67, 21.262], [3.583, 11.078, 19.17], [8.806, 11.013, 19.178], [1.238, 9.42, 23.274], [9.671, 2.506, 19.408], [2.388, 7.67, 22.852], [5.812, 5.62, 17.833], [6.173, 4.168, 21.454], [4.792, 5.775, 19.609], [1.844, 10.055, 16.674], [3.112, 4.036, 19.234], [0.924, 4.167, 21.454], [6.496, 5.916, 23.275], [8.805, 4.488, 19.103], [10.019, 6.035, 19.657], [7.173, 3.821, 18.063], [2.389, 4.167, 22.848], [2.734, 7.48, 17.291], [-0.041, 11.133, 18.014], [0.917, 7.669, 21.461], [4.878, 9.473, 19.614], [0.915, 11.17, 21.461], [3.611, 7.669, 19.118], [2.385, 11.171, 22.851], [8.931, 9.42, 23.217], [2.229, 2.038, 18.916], [1.613, 8.19, 13.117], [3.68, 2.42, 23.223], [3.646, 4.166, 21.266], [0.898, 5.995, 17.778], [6.165, 7.67, 21.464], [1.244, 5.917, 23.274], [10.302, 9.42, 21.747], [5.056, 5.917, 21.75], [2.941, 7.664, 14.64], [5.33, 7.624, 18.01], [7.522, 6.165, 18.986], [8.887, 11.17, 21.26], [2.355, 5.987, 19.27], [10.096, 9.424, 19.69], [6.491, 9.419, 23.277], [4.845, 2.255, 19.569], [4.707, 10.999, 17.457], [1.238, 2.423, 23.276], [1.036, 4.106, 18.565], [5.796, 2.388, 17.418], [7.018, 6.384, 16.251], [3.684, 5.918, 23.219], [8.93, 2.414, 23.22], [0.594, 2.371, 18.173], [0.493, 2.791, 16.432], [1.97, 10.053, 14.024], [0.877, 9.517, 18.158], [3.153, 7.648, 11.978], [6.026, 1.632, 15.478], [2.605, 8.612, 9.729], [8.245, 8.845, 17.224], [4.841, 7.623, 12.448], [5.131, 5.036, 14.618], [-0.126, 0.634, 15.166], [9.05, 6.796, 13.319], [8.825, 9.122, 15.552], [7.213, 0.988, 18.026], [8.074, 7.868, 14.508], [4.179, 10.279, 15.002], [2.344, 9.409, 19.18], [4.32, 5.844, 15.973], [0.108, 7.881, 17.896]]}, "run_times": ["melt and quench of 2 cells with the learned potential PET-MAD, 64 runs (163 atoms): 3,071 to 5,896 s each on 4 vCPUs (AMD EPYC, Intel Xeon).", "r²SCAN relaxation, 128 runs (163 atoms): 116 to 960 s each on 16 vCPUs (AMD EPYC, Intel Xeon).", "HSE06 single point, 4 runs (163 atoms): 497 to 855 s each on 16 vCPUs (AMD EPYC, Intel Xeon)."]}